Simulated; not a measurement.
{"formula": "CuFeO2", "space_group": "R-3m", "property": "magnetic ordering temperature, exchange couplings and magnons", "method": {"name": "r²SCAN+U (U = 2.5 eV on Fe) fit to collinear orders' energies, with a classical Monte Carlo", "program": "The DFT code and UppASD 6.0.2", "known_error": "On oxides and fluorides with a U it was mostly too low, and came within a quarter of the measured ordering temperature for 7 of 9 in our first test but only 1 of 11 in a second, where it gave 0.1 to 2 times the measured one, and it was far too high for a ferromagnetic iodide."}, "notes": ["These values belong to the calculated collinear order, which may well not be the real one, and another order would have others.", "The couplings are from the energies of collinear orders, with the relaxed crystal held. 18 runs were made, in cells of up to 16 atoms. The k-meshes have 100 to 200 points.", "The model leaves out anisotropy, which can hold a collinear order against a small gain.", "The Curie–Weiss temperature is much rougher than an ordering temperature, and can have the wrong sign where couplings compete.", "A coupling's neighbours are the number of such pairs that an atom of its first site has, on average.", "With the same couplings, quantum spins S would have mean-field and Curie–Weiss temperatures (S + 1)/S times as large as these classical ones.", "With a U the couplings and magnons may still be too strong. Classical spins order too low, which can hide that in the temperature.", "The remaining notes are on the crystal's structure and ground state.", "r²SCAN binds monovalent Cu in oxides too weakly against divalent Cu and the metal, by about 0.1 eV for each Cu atom in our test against measurement. So it makes Cu₂O unstable against CuO and Cu, though the real one is stable.", "In our tests on oxides, the gap in r²SCAN with a U missed measured ones by 0.5 eV on average, and was about as often too wide as too narrow.", "r²SCAN+U can choose the wrong magnetic order, or give one to a crystal that really has none."], "caution": "Some of these results are doubtful; see the notes after them.", "structure": {"cell": {"a": 3.039, "c": 17.134}, "sites": [["Cu", "3a", 0, 0, 0], ["Fe", "3b", 0, 0, 0.5], ["O", "6c", 0, 0, 0.1066]], "relaxed_in": "r²SCAN+U (U = 2.5 eV on Fe)", "starting_structure": "a measured one from the Crystallography Open Database"}, "values": {"neel_temperature_K": null, "mean_field_temperature_K": null, "curie_weiss_temperature_K": -43, "model_keeps_the_order": false, "magnon_bandwidth_meV": null, "mean_spins_with_what_they_induce_μB": {"Fe": 5.0}, "chief_couplings": [{"pair": "Fe–Fe", "distance_Å": 3.04, "neighbours": 6, "spins": "33% opposed", "J_meV": 1.02}, {"pair": "Fe–Fe", "distance_Å": 5.26, "neighbours": 6, "spins": "67% opposed", "J_meV": -0.49}, {"pair": "Fe–Fe", "distance_Å": 5.97, "neighbours": 6, "spins": "83% opposed", "J_meV": -0.73}, {"pair": "Fe–Fe", "distance_Å": 6.08, "neighbours": 6, "spins": "67% opposed", "J_meV": -1.4}, {"pair": "Fe–Fe", "distance_Å": 7.36, "neighbours": 12, "spins": "half opposed", "J_meV": -0.13}]}, "measured": ["The measured magnetic order of its Fe atoms is antiferromagnetic, collinear, with four sublattices, by neutron diffraction, on a single crystal, at low temperature (Petrenko et al., Physical Review B, 2000).", "The measured Néel temperature of its Fe atoms is 14.2 K, to an incommensurate order that lasts down to 11.1 K, by magnetisation and neutron diffraction, on a single crystal (Petrenko et al., arXiv:cond-mat/0007161, 2000).", "A real order can be non-collinear, or repeat over a longer distance than any of the few arrangements that are calculated."], "ground_state": {"method": "r²SCAN+U", "program": "dft", "energy_above_hull_meV_per_atom": 12, "magnetic_order": "antiferromagnetic"}, "notes_on_the_results": {"notes": ["They are fitted to E = −Σ J e·e over pairs of unit vectors, so a positive J favours parallel spins. There are 6 couplings, out to 7.4 Å, which take in those of longer bonds. Of the couplings, 1 is too small to tell from none, and taken as none. The fit misses the energies by 0.26 meV per spin, where those energies span 10 meV per spin. So large a misfit could hide weak couplings that matter, so the results are rough.", "All of one atom's couplings add up to: Fe +8.75 meV. In such a sum each counts as positive where it favours this order. In the model, parallel spins lie 9.9 meV per spin above this order, with the structure held.", "Cooled in UppASD, the model ends in a spiral or canted state, 0.50 meV per spin below this order. That gain is 10.2% of the cooled state's energy. In that state the Fe–Fe pairs at 6.08 Å that are parallel in this order have a mean cosine of −0.96, and the Fe–Fe pairs at 6.08 Å that are opposed in this order have a mean cosine of −0.14. The gain is under twice what the fit misses its own energies by, so it doesn't show which state is really lower.", "In a classical Monte Carlo (UppASD) the cooled state orders at 22 K, against 38 K in mean field. Since that state isn't the collinear order that was calculated, neither of its temperatures is given as a value.", "The remaining notes are on the crystal's structure and ground state.", "In its magnetic order, a distortion strains the crystal by up to 0.2%, which is averaged out in the structure that is given."]}, "run_times": {"this_property": ["r²SCAN+U single point, 12 runs (16 atoms, spin-polarised): from 7 s to 26 s (both of those: 120 k-points) on 16 vCPUs, summing to 3.5 min.", "r²SCAN+U single point, 6 runs (8 atoms, 200 k-points, spin-polarised): 6 to 18 s each on 4 vCPUs (AMD EPYC), summing to 72 s.", "UppASD, classical Heisenberg Monte Carlo temperature scan with the model's ground state (4 spins and 72 couplings per cell, supercells of some thousands of spins): 26 s on 16 vCPUs (Intel Xeon).", "Together these used 69 vCPU-minutes."]}}